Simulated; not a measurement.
{"series": "The ions of Mo(CO)ₙ(N2), in the gas", "what_changes": "the number of CO ligands, n", "about": "These values are gathered from the members' own records, and the series may have further members that aren't given here. A pair of members is compared in the methods that have both. The methods disagree on it if two put it in opposite orders, each by more than any stated margin, and it's otherwise too close to tell if one is within that margin. Signs are counted likewise. A percentage is null where the mean size is within the margin. Agreement between methods doesn't show that they're right.", "quantities": [{"quantity": "the vertical ionisation energy, in eV", "methods_and_checks": ["Single points in PySCF, in a triple-zeta basis with diffuse functions (quadruple zeta for CCSD(T)), on ωB97X-D3(BJ) structures, with a shared spin–orbit shift and, unless the value is vertical, zero-point energy. A member may never have been made. The check that follows covers only the members that are marked as within it. On 24 measured vertical ionisation energies of transition metals' compounds (d⁰ and d¹⁰ halides and oxides, metallocenes and two carbonyls), ωB97M-V is off by a mean of 0.22 eV (2.3%), which passes the limit of 5% that was set beforehand, as do its trends."], "members": [{"member": "Mo(N2)", "note": "It's within the check. Mo(N2) has its N2 only loosely held, 4.0 Å from Mo at the nearest, with no true bond.", "ωB97M-V": 6.85, "PBE0-D3(BJ)": 7.14, "r²SCAN-D4": 7.43, "B2GP-PLYP-D3(BJ)": 6.92, "CCSD(T)": 7.04}, {"member": "Mo(CO)(N2)", "note": "It's within the check. The methods disagree on the spin of Mo(CO)(N2): the triplet is lower in B2GP-PLYP-D3(BJ), by up to 0.09 eV. The relaxed Mo(CO)(N2) is taken as the quintet in every method.", "ωB97M-V": 6.41, "PBE0-D3(BJ)": 6.76, "r²SCAN-D4": 6.94, "B2GP-PLYP-D3(BJ)": 6.48, "CCSD(T)": 6.44}, {"member": "Mo(CO)2(N2)", "note": "It's within the check.", "ωB97M-V": 7.54, "PBE0-D3(BJ)": 7.81, "r²SCAN-D4": 7.9, "B2GP-PLYP-D3(BJ)": 7.96, "CCSD(T)": 7.79}, {"member": "Mo(CO)4(N2)", "note": "It's within the check. ωB97M-V lies 0.34 eV outside the other functionals' range for this value, so the main value is unsure. In smaller compounds of transition metals where it did so, CCSD(T) usually lay towards the others.", "ωB97M-V": 7.98, "PBE0-D3(BJ)": 8.32, "r²SCAN-D4": 8.47, "B2GP-PLYP-D3(BJ)": 8.4}, {"member": "Mo(CO)5(N2)", "note": "It's within the check. ωB97M-V lies 0.37 eV outside the other functionals' range for this value, so the main value is unsure. In smaller compounds of transition metals where it did so, CCSD(T) usually lay towards the others.", "ωB97M-V": 8.08, "PBE0-D3(BJ)": 8.45, "r²SCAN-D4": 8.59, "B2GP-PLYP-D3(BJ)": 8.5}], "agreement": {"margin": 0.05, "all methods": {"on_each_member's_sign": {"agree": 5, "disagree": 0}, "on_each_pair's_order": {"agree": 10, "disagree": 0}}, "PBE0-D3(BJ) against ωB97M-V": {"on_each_member's_sign": {"agree": 5, "disagree": 0}, "on_each_pair's_order": {"agree": 10, "disagree": 0}, "mean_difference": 0.324, "mean_absolute_difference_as_percent_of_the_mean_size": 4.4, "mean_absolute_difference_in_changes_between_members_as_percent_of_their_mean_size": 5.8}, "r²SCAN-D4 against ωB97M-V": {"on_each_member's_sign": {"agree": 5, "disagree": 0}, "on_each_pair's_order": {"agree": 10, "disagree": 0}, "mean_difference": 0.494, "mean_absolute_difference_as_percent_of_the_mean_size": 6.7, "mean_absolute_difference_in_changes_between_members_as_percent_of_their_mean_size": 10.7}, "B2GP-PLYP-D3(BJ) against ωB97M-V": {"on_each_member's_sign": {"agree": 5, "disagree": 0}, "on_each_pair's_order": {"agree": 10, "disagree": 0}, "mean_difference": 0.28, "mean_absolute_difference_as_percent_of_the_mean_size": 3.8, "mean_absolute_difference_in_changes_between_members_as_percent_of_their_mean_size": 23.5}, "CCSD(T) against ωB97M-V": {"on_each_member's_sign": {"agree": 3, "disagree": 0}, "on_each_pair's_order": {"agree": 3, "disagree": 0}, "mean_difference": 0.157, "mean_absolute_difference_as_percent_of_the_mean_size": 2.3, "mean_absolute_difference_in_changes_between_members_as_percent_of_their_mean_size": 19.5}}}, {"quantity": "the adiabatic ionisation energy, in eV", "methods_and_checks": ["Single points in PySCF, in a triple-zeta basis with diffuse functions (quadruple zeta for CCSD(T)), on ωB97X-D3(BJ) structures, with a shared spin–orbit shift and, unless the value is vertical, zero-point energy. A member may never have been made. Each ion has the lowest form that any start reached. Other isomers weren't searched for, and may lie lower. The check that follows covers only the members that are marked as within it. On 23 measured adiabatic ionisation energies of transition metals' compounds (small oxides, carbonyls, Cp compounds and three monofluorides), ωB97M-V is off by a mean of 0.22 eV (2.9%), which passes the limit of 5% that was set beforehand, as do its trends."], "members": [{"member": "Mo(N2)", "note": "Mo(N2) has its N2 only loosely held, 4.0 Å from Mo at the nearest, with no true bond. Mo(N2)⁺ has 1 new Mo–N contact at a bonding distance (2.25 Å). So this value isn't comparable with an intact ion's.", "ωB97M-V": 6.28, "PBE0-D3(BJ)": 6.46, "r²SCAN-D4": 6.6, "B2GP-PLYP-D3(BJ)": 6.28, "CCSD(T)": 6.44}, {"member": "Mo(CO)(N2)", "note": "The methods disagree on the spin of Mo(CO)(N2): the triplet is lower in B2GP-PLYP-D3(BJ), by up to 0.09 eV. The relaxed Mo(CO)(N2) is taken as the quintet in every method.", "ωB97M-V": 6.04, "PBE0-D3(BJ)": 6.5, "r²SCAN-D4": 6.74, "B2GP-PLYP-D3(BJ)": 6.19, "CCSD(T)": 6.14}, {"member": "Mo(CO)2(N2)", "note": "The methods disagree on the spin of Mo(CO)2(N2)⁺: the doublet is lower in r²SCAN-D4, by up to 0.04 eV. The relaxed Mo(CO)2(N2)⁺ is taken as the quartet in every method. ωB97M-V is 0.39 eV from CCSD(T) for this value, so the main value is unsure. Its own record has more doubts.", "ωB97M-V": 7.08, "PBE0-D3(BJ)": 7.58, "r²SCAN-D4": 7.87, "B2GP-PLYP-D3(BJ)": 7.78, "CCSD(T)": 7.48}, {"member": "Mo(CO)4(N2)", "note": "ωB97M-V lies 0.46 eV outside the other functionals' range for this value, so the main value is unsure. In smaller compounds of transition metals where it did so, CCSD(T) usually lay towards the others.", "ωB97M-V": 7.65, "PBE0-D3(BJ)": 8.11, "r²SCAN-D4": 8.32, "B2GP-PLYP-D3(BJ)": 8.23}, {"member": "Mo(CO)5(N2)", "note": "ωB97M-V lies 0.50 eV outside the other functionals' range for this value, so the main value is unsure. In smaller compounds of transition metals where it did so, CCSD(T) usually lay towards the others.", "ωB97M-V": 7.74, "PBE0-D3(BJ)": 8.23, "r²SCAN-D4": 8.44, "B2GP-PLYP-D3(BJ)": 8.32}], "agreement": {"margin": 0.05, "all methods": {"on_each_member's_sign": {"agree": 5, "disagree": 0}, "on_each_pair's_order": {"agree": 9, "disagree": 1}}, "PBE0-D3(BJ) against ωB97M-V": {"on_each_member's_sign": {"agree": 5, "disagree": 0}, "on_each_pair's_order": {"agree": 9, "disagree": 0, "too_close_to_tell": 1}, "mean_difference": 0.418, "mean_absolute_difference_as_percent_of_the_mean_size": 6.0, "mean_absolute_difference_in_changes_between_members_as_percent_of_their_mean_size": 14.0}, "r²SCAN-D4 against ωB97M-V": {"on_each_member's_sign": {"agree": 5, "disagree": 0}, "on_each_pair's_order": {"agree": 9, "disagree": 1}, "mean_difference": 0.636, "mean_absolute_difference_as_percent_of_the_mean_size": 9.1, "mean_absolute_difference_in_changes_between_members_as_percent_of_their_mean_size": 20.3}, "B2GP-PLYP-D3(BJ) against ωB97M-V": {"on_each_member's_sign": {"agree": 5, "disagree": 0}, "on_each_pair's_order": {"agree": 10, "disagree": 0}, "mean_difference": 0.402, "mean_absolute_difference_as_percent_of_the_mean_size": 5.8, "mean_absolute_difference_in_changes_between_members_as_percent_of_their_mean_size": 38.4}, "CCSD(T) against ωB97M-V": {"on_each_member's_sign": {"agree": 3, "disagree": 0}, "on_each_pair's_order": {"agree": 3, "disagree": 0}, "mean_difference": 0.22, "mean_absolute_difference_as_percent_of_the_mean_size": 3.4, "mean_absolute_difference_in_changes_between_members_as_percent_of_their_mean_size": 28.8}}}, {"quantity": "the adiabatic electron affinity, in eV", "methods_and_checks": ["Single points in PySCF, in a triple-zeta basis with diffuse functions (quadruple zeta for CCSD(T)), on ωB97X-D3(BJ) structures, with a shared spin–orbit shift and, unless the value is vertical, zero-point energy. A member may never have been made. Each ion has the lowest form that any start reached. Other isomers weren't searched for, and may lie lower. The check that follows covers only the members that are marked as within it. On 36 measured adiabatic electron affinities of transition metals' compounds (mostly oxides and carbonyls, with only two halides), ωB97M-V is off by a mean of 0.20 eV (9.8%), which passes the limit of 12% that was set beforehand, as do its trends."], "members": [{"member": "Mo(N2)", "note": "Mo(N2) has its N2 only loosely held, 4.0 Å from Mo at the nearest, with no true bond.", "ωB97M-V": 0.66, "PBE0-D3(BJ)": 0.35, "r²SCAN-D4": 0.32, "B2GP-PLYP-D3(BJ)": 0.56, "CCSD(T)": 0.72}, {"member": "Mo(CO)(N2)", "note": "The methods disagree on the spin of Mo(CO)(N2): the triplet is lower in B2GP-PLYP-D3(BJ), by up to 0.09 eV. The relaxed Mo(CO)(N2) is taken as the quintet in every method. The methods disagree on the spin of Mo(CO)(N2)⁻: the doublet is lower in B2GP-PLYP-D3(BJ), by up to 0.51 eV. The relaxed Mo(CO)(N2)⁻ is taken as the quartet in every method. Its own record has more doubts.", "ωB97M-V": 0.78, "PBE0-D3(BJ)": 1.24, "r²SCAN-D4": 1.51, "B2GP-PLYP-D3(BJ)": 0.66, "CCSD(T)": 1.08}, {"member": "Mo(CO)2(N2)", "ωB97M-V": 0.96, "PBE0-D3(BJ)": 1.21, "r²SCAN-D4": 1.33, "B2GP-PLYP-D3(BJ)": 1.27, "CCSD(T)": 1.28}, {"member": "Mo(CO)4(N2)", "ωB97M-V": 1.56, "PBE0-D3(BJ)": 1.84, "r²SCAN-D4": 2.01, "B2GP-PLYP-D3(BJ)": 1.78}, {"member": "Mo(CO)5(N2)", "note": "Mo(CO)5(N2)⁻ has 1 stretched or broken Mo–N bond (4.57 Å). Without the long bond, its pieces are C5MoO5 (Hirshfeld charge -0.99) and N2 (Hirshfeld charge -0.01). So this value isn't comparable with an intact ion's.", "ωB97M-V": 1.05, "PBE0-D3(BJ)": 1.18, "r²SCAN-D4": 1.29, "B2GP-PLYP-D3(BJ)": 1.09}], "agreement": {"margin": 0.05, "all methods": {"on_each_member's_sign": {"agree": 5, "disagree": 0}, "on_each_pair's_order": {"agree": 7, "disagree": 3}}, "PBE0-D3(BJ) against ωB97M-V": {"on_each_member's_sign": {"agree": 5, "disagree": 0}, "on_each_pair's_order": {"agree": 7, "disagree": 1, "too_close_to_tell": 2}, "mean_difference": 0.162, "mean_absolute_difference_as_percent_of_the_mean_size": 28.5, "mean_absolute_difference_in_changes_between_members_as_percent_of_their_mean_size": 81.6}, "r²SCAN-D4 against ωB97M-V": {"on_each_member's_sign": {"agree": 5, "disagree": 0}, "on_each_pair's_order": {"agree": 7, "disagree": 2, "too_close_to_tell": 1}, "mean_difference": 0.29, "mean_absolute_difference_as_percent_of_the_mean_size": 42.5, "mean_absolute_difference_in_changes_between_members_as_percent_of_their_mean_size": 113.5}, "B2GP-PLYP-D3(BJ) against ωB97M-V": {"on_each_member's_sign": {"agree": 5, "disagree": 0}, "on_each_pair's_order": {"agree": 9, "disagree": 1}, "mean_difference": 0.07, "mean_absolute_difference_as_percent_of_the_mean_size": 15.8, "mean_absolute_difference_in_changes_between_members_as_percent_of_their_mean_size": 57.0}, "CCSD(T) against ωB97M-V": {"on_each_member's_sign": {"agree": 3, "disagree": 0}, "on_each_pair's_order": {"agree": 3, "disagree": 0}, "mean_difference": 0.227, "mean_absolute_difference_as_percent_of_the_mean_size": 28.3, "mean_absolute_difference_in_changes_between_members_as_percent_of_their_mean_size": 86.7}}}, {"quantity": "the peak of the total cross section for ionisation by electrons, in Å²", "methods_and_checks": ["The binary-encounter-Bethe (BEB) model, on PySCF's Hartree–Fock orbitals with its threshold moved to DFT's ionisation energy, or on G₀W₀'s levels from ωB97X-D3(BJ). Both have core potentials beyond Ne. On 1 measured peak cross section of a transition metal's compound, BEB on Hartree–Fock's levels is off by 0.30 Å² (2.0%), but that is too few to judge."], "members": [{"member": "Mo(N2)", "note": "Mo(N2) has its N2 only loosely held, 4.0 Å from Mo at the nearest, with no true bond.", "BEB on Hartree–Fock's levels": 8.95, "BEB on G₀W₀'s levels": 10.0}, {"member": "Mo(CO)(N2)", "note": "The methods disagree on the spin of Mo(CO)(N2): the triplet is lower in B2GP-PLYP-D3(BJ), by up to 0.09 eV. The relaxed Mo(CO)(N2) is taken as the quintet in every method.", "BEB on Hartree–Fock's levels": 11.1, "BEB on G₀W₀'s levels": 13.8}, {"member": "Mo(CO)2(N2)", "BEB on Hartree–Fock's levels": 14.5, "BEB on G₀W₀'s levels": 16.6}, {"member": "Mo(CO)4(N2)", "BEB on Hartree–Fock's levels": 18.4, "BEB on G₀W₀'s levels": 21.3}, {"member": "Mo(CO)5(N2)", "BEB on Hartree–Fock's levels": 20.4, "BEB on G₀W₀'s levels": 23.9}], "agreement": {"BEB on G₀W₀'s levels against BEB on Hartree–Fock's levels": {"on_each_member's_sign": {"agree": 5, "disagree": 0}, "on_each_pair's_order": {"agree": 10, "disagree": 0}, "mean_difference": 2.45, "mean_absolute_difference_as_percent_of_the_mean_size": 16.7, "mean_absolute_difference_in_changes_between_members_as_percent_of_their_mean_size": 18.9}}}, {"quantity": "the mean static electronic polarisability, in Å³", "methods_and_checks": ["ωB97M-V without its VV10 term, in PySCF, with all electrons in x2c-TZVPPall and diffuse functions. The polarisability is the electronic part alone, from the dipole in small static fields. The check that follows covers only the members that are marked as within it. On 16 measured polarisabilities (of hydrides, halides, three metallocenes and OsO4), ωB97M-V is off by a mean of 0.31 Å³ (3.6%), which passes the limit of 6% that was set beforehand, as do its trends."], "members": [{"member": "Mo(N2)", "note": "Mo(N2) has its N2 only loosely held, 4.0 Å from Mo at the nearest, with no true bond.", "ωB97M-V": 14.7}, {"member": "Mo(CO)(N2)", "note": "The methods disagree on the spin of Mo(CO)(N2): the triplet is lower in B2GP-PLYP-D3(BJ), by up to 0.09 eV. The relaxed Mo(CO)(N2) is taken as the quintet in every method.", "ωB97M-V": 16.5}, {"member": "Mo(CO)2(N2)", "ωB97M-V": 13.5}, {"member": "Mo(CO)4(N2)", "ωB97M-V": 18.9}, {"member": "Mo(CO)5(N2)", "ωB97M-V": 21.2}]}]}